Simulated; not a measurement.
{"formula": "Cs4ZnSb2", "space_group": "R-3m", "property": "Mössbauer parameters", "of": {"nucleus": "121Sb"}, "method": {"name": "r²SCAN+rVV10", "program": "dft", "known_error": "In our tests its isomer shifts missed 16 measured ones by 0.5 mm/s on average, and its quadrupole couplings missed 83 measured ones of various elements, three of them Sb's, by 10% in the median."}, "notes": ["The parameters are for atoms at rest. Velocities are for the γ ray of 37.13 keV. The coupling is eQVzz, for the ground level's tabulated quadrupole moment Q of −543 mb (Stone, IAEA, INDC(NDS)-0833, 2021).", "The isomer shift is against InSb, from the density at the nucleus by a straight line that is fitted to the measured shifts of 16 sites. In our tests that line put InSb itself at +0.47 mm/s, and not at zero. How well it ranks similar crystals hasn't been tested.", "Spin–orbit coupling is left out, which can move the gradients at and beside Sb. In our tests it moved some heavy elements' by next to nothing, and Bi's in Bi₂Se₃ by over half.", "The remaining notes are on the crystal's structure and ground state.", "The gap in r²SCAN+rVV10 is typically 20 to 30% too narrow, by our tests."], "values": {"sites": {"Sb": {"isomer_shift_mm_per_s": 0.64, "quadrupole_coupling_mm_per_s": -4.53, "Vzz_1e21_V_per_m2": 10.3, "asymmetry": 0, "Vzz_axis": "along c (towards a neighbouring Zn)"}}}, "structure": {"cell": {"a": 6.429, "c": 30.19}, "sites": [["Cs", "6c", 0, 0, 0.2076], ["Cs", "6c", 0, 0, 0.3693], ["Zn", "3a", 0, 0, 0], ["Sb", "6c", 0, 0, 0.0817]], "relaxed_in": "r²SCAN+rVV10", "starting_structure": "a calculated one from the Open Quantum Materials Database"}, "ground_state": {"method": "r²SCAN+rVV10", "program": "dft", "energy_above_hull_meV_per_atom": 0, "magnetic_order": "none"}, "notes_on_the_results": {"notes": ["By Löwdin's projections, Sb's valence shell holds 1.67 s and 4.13 p electrons, of which the p orbital along the axis of Vzz holds 1.29 electrons, and the two across it 1.42 each on average. These counts move charge from anions to cations, so they compare only between sites with like neighbours, and to about 0.03 electron. In our tests an imbalance of under 0.2 electron followed the gradient poorly. In a few test crystals an s electron was worth about −19 mm/s of shift, and a p electron +1."]}, "run_times": {"this_property": ["r²SCAN+rVV10 single point with electric field gradients (7 atoms, 108 k-points): 31 s on 4 vCPUs (Intel Xeon).", "r²SCAN+rVV10 single point (7 atoms, 108 k-points): 35 s on 4 vCPUs (Intel Xeon).", "Together these used 4.4 vCPU-minutes."]}}